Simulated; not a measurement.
{"formula": "Dy2GeO5", "space_group": "C2/c", "property": "relaxed structure and formation energy", "method": {"name": "r²SCAN", "program": "our DFT code", "known_error": "On compounds of trivalent lanthanides with 4f in the core in our tests, it missed measured volumes by 1.5% and five formation enthalpies by 0.1 eV per atom on average. Its competing phases and elements may have used one too. Put on one zero, their energies agreed within 0.13 meV per atom in nine of ten, but about one magnetic run in fifty ended in another state."}, "notes": ["A learned potential took the relaxation's first steps, and DFT finished it. No distortion of lower symmetry was looked for, except any that an order of spins or orbitals brings, so the crystal may be unstable against one.", "The hull is built from a list of measured and predicted phases of these elements, in the same method. Most of those were relaxed by a learned potential and then loosely by DFT, which in a few left the potential's cell as it was.", "A label such as Dy1 counts that element's sites, in the structure's order.", "The relaxed crystal is itself among the listed phases, one from the Materials Project.", "Dy is calculated as trivalent, with its 4f electrons held in the core, so their moment and levels are left out. Its PAW file is pslibrary's, regenerated with an added f projector that was set by agreement with VASP.", "Holding 4f in the core leaves false steps in formation energy from one lanthanide to the next. In our tests against measurement, and relative to La₂O₃, the sesquioxides in plain r²SCAN are bound too weakly by 0.4 eV for each Pr, 0.25 for Nd and 0.1 for Sm, and too strongly by up to 0.1 for Tb to Er and 0.2 for Tm. Gd's and Lu's, with 4f in the valence, are 0.15 and 0.2 too weak on that scale. The steps are smaller in alloys. The energy above the hull mostly cancels these steps. A frozen 4f shell overstates the lanthanides' contraction. In our r²SCAN tests against measured cells, insulators' volumes were typically 2% too large with Pr or Nd and 1 to 2% too small with Dy to Tm, against 0.5% too large with Y, La or Lu.", "The gap in r²SCAN is usually too narrow, but the 4f levels that are left out, above all Pr's and Tb's, can really lie inside a wide gap, and make the real one narrower still."], "structure": {"cell": {"a": 14.886, "b": 6.802, "c": 10.418, "beta": 121.99}, "sites": [["Dy", "8f", 0.0347, 0.2422, 0.4628], ["Dy", "8f", 0.1367, 0.1324, 0.8354], ["Ge", "8f", 0.1848, 0.405, 0.3101], ["O", "8f", 0.0177, 0.0983, 0.8987], ["O", "8f", 0.0831, 0.5015, 0.1376], ["O", "8f", 0.1155, 0.2001, 0.32], ["O", "8f", 0.1965, 0.1537, 0.6742], ["O", "8f", 0.2042, 0.4292, 0.9505]], "relaxed_in": "r²SCAN", "before_relaxation": {"source": "a calculated one from the Materials Project", "space_group": "C2/c", "cell": {"a": 14.881, "b": 6.816, "c": 10.429, "beta": 121.91}, "sites": [["Dy", "8f", 0.0349, 0.2424, 0.464], ["Dy", "8f", 0.1371, 0.1303, 0.8367], ["Ge", "8f", 0.185, 0.4046, 0.3091], ["O", "8f", 0.0173, 0.0986, 0.8982], ["O", "8f", 0.0838, 0.4973, 0.1349], ["O", "8f", 0.1161, 0.2008, 0.3216], ["O", "8f", 0.196, 0.1546, 0.6748], ["O", "8f", 0.2044, 0.4275, 0.9483]]}}, "values": {"formation_energy_eV_per_atom": -3.203, "energy_above_hull_meV_per_atom": 2, "band_gap_eV": 4.7, "gap_is_direct": true, "least_direct_gap_eV": 4.7, "density_g_per_cm3": 7.09, "volume_Å3_per_atom": 13.98, "magnetic_order_without_4f_moments": "none", "dimensions_of_bonding": 3, "is_polar": false, "nearest_neighbours_Å": {"Ge–O": 1.73, "Dy–O": 2.2}, "neighbours": {"Dy1": "7 O at 2.20 to 2.60 Å [1 more O at 3.42 Å]", "Dy2": "6 O at 2.21 to 2.31 Å [1 more O at 3.06 Å]", "Ge": "4 O (1 at 1.73, 2 at 1.75 and 1 at 1.77 Å) [GeO₄ tetrahedron, angles 98 to 118°]", "O1": "4 Dy at 2.20 to 2.39 Å", "O2, O4 and O5": "1 Ge at 1.73 to 1.75 Å and 2 Dy at 2.27 to 2.34 Å", "O3": "1 Ge at 1.77 Å and 3 Dy (1 at 2.28, 1 at 2.37 and 1 at 2.60 Å)"}, "shortest_distances_of_other_pairs_Å": {"Dy–Ge": 3.18, "Dy–Dy": 3.42, "Ge–Ge": 3.97}, "lowest_mixture_of_other_formulas": [{"formula": "Dy4GeO8", "space_group": "Pnma", "share_of_atoms": 0.542, "formation_energy_eV_per_atom": -3.484, "structure_is_by_analogy": true}, {"formula": "Dy2Ge2O7", "space_group": "Fd-3m", "share_of_atoms": 0.458, "formation_energy_eV_per_atom": -2.874, "structure_is_from": "the Materials Project"}], "energy_above_that_mixture_meV_per_atom": 2}, "notes_on_the_results": {"notes": ["Through its 7 O, Dy1 shares edges with 6 Dy and 1 Ge, and corners with 1 Dy and 3 Ge. Through its 6 O, Dy2 shares edges with 5 Dy, and corners with 1 Dy (Dy–O–Dy 140°) and 4 Ge. Through its 4 O, Ge shares an edge with 1 Dy, and corners with 7 Dy.", "The formation energy is relative to hcp Dy (taken without spin, though weak 5d moments would lower that metal by about 20 meV per atom in r²SCAN with 4f frozen), diamond Ge and O₂ molecules.", "Another structure of this formula, one built by analogy with a form of Y₂GeO₅, in space group P2_1/c, lies 2 meV per atom below the crystal, which counts as a tie, and its volume is about 4% smaller.", "No moments survive from a start with parallel spins.", "The band gap is direct, at Γ."]}, "run_times": {"relaxation_and_ground_state": ["The learned potential PET-OMat, first guess at the structure, which DFT may not use (32 atoms): 9 s on 4 vCPUs (Intel Xeon).", "Our DFT code, r²SCAN single point, 2 runs (32 atoms): 15 s (24 k-points, spin-polarised) and 20 s (100 k-points) on 16 vCPUs (AMD EPYC).", "Our DFT code, r²SCAN relaxation (32 atoms, 24 k-points, 7 steps): 16 s on 16 vCPUs (AMD EPYC).", "Our DFT code, r²SCAN single point with band energies, 2 runs (32 atoms, 24 k-points): 12 s (bands at 21 k-points) and 17 s (bands at 65 k-points) on 16 vCPUs (AMD EPYC).", "Together these used 22 vCPU-minutes."]}}